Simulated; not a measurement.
{"formula": "CrRh5Pt2", "space_group": "I4/mmm", "property": "magnetic ordering temperature, exchange couplings and magnons", "method": {"name": "r²SCAN linear response, with a classical Monte Carlo", "program": "The DFT code and UppASD 6.0.2"}, "notes": ["The spins are turned slightly, with all the electrons free to relax, and the energy is mapped on E = −Σ J e·e over pairs of unit vectors, so a positive J favours parallel spins.", "The Curie–Weiss temperature is much rougher than an ordering temperature, and can have the wrong sign where couplings compete.", "A coupling's neighbours are the number of such pairs that an atom of its first site has, on average.", "An element's sites are numbered as they come in the structure.", "The values leave out spin–orbit coupling.", "The remaining notes are on the crystal's structure and ground state.", "r²SCAN puts the magnetic metals Cr, Fe and Co too low in energy beside many of their compounds, so one that has been made can seem unstable, most of all where that element is among its competing phases.", "r²SCAN can give a metal moments that are too large, or that the real one lacks, and can choose the wrong order."], "caution": "Some of these results are doubtful; see the notes after them.", "values": {"curie_temperature_K": 695, "mean_field_temperature_K": 805, "curie_weiss_temperature_K": 805, "model_keeps_the_order": true, "magnon_bandwidth_meV": 241, "mean_spins_by_hirshfeld_partitioning_μB": {"Cr": 2.49}, "chief_couplings": [{"pair": "Cr–Cr", "distance_Å": 3.81, "neighbours": 4, "J_meV": 9.6}, {"pair": "Cr–Cr", "distance_Å": 5.39, "neighbours": 4, "J_meV": 23.4}, {"pair": "Cr–Cr", "distance_Å": 7.62, "neighbours": 4, "J_meV": 0.7}, {"pair": "Cr–Cr", "distance_Å": 8.17, "neighbours": 8, "J_meV": 2.2}, {"pair": "Cr–Cr", "distance_Å": 8.52, "neighbours": 8, "J_meV": 1.0}, {"pair": "Cr–Cr", "distance_Å": 9.79, "neighbours": 16, "J_meV": 2.9}]}, "structure": {"cell": {"a": 3.812, "c": 15.423}, "sites": [["Cr", "2a", 0, 0, 0], ["Rh", "2b", 0, 0, 0.5], ["Rh", "8g", 0, 0.5, 0.1196], ["Pt", "4e", 0, 0, 0.2516]], "relaxed_in": "r²SCAN", "starting_structure": "a calculated one from the Alexandria database"}, "ground_state": {"method": "r²SCAN", "program": "dft", "energy_above_hull_meV_per_atom": 35, "magnetic_order": "ferrimagnetic"}, "notes_on_the_results": {"notes": ["In this calculation it is a metal. The moments on Rh1 (0.25 μB), Rh2 (0.33 μB) and Pt (0.20 μB) count as induced, and not as spins. Induced moments are by Hirshfeld's partitioning. The spins of Cr are given the atoms' own moments, by Hirshfeld's partitioning, since the DFT code's figure for the moment that turns with each is much smaller, or of the other sign. The magnons depend on that choice, and are rough.", "All of one atom's couplings add up to: Cr +208 meV. The model fades them out between 12 and 24 Å, and each sum is of the faded ones, though the chief couplings are given whole.", "In the model this order is stable against every small turn, so no spiral, canting or other order lies lower.", "The magnons are from linear spin-wave theory without anisotropy, and the stiffness D of ħω = Dq² is 6380 meV Å², the geometric mean of three principal values that run from 6000 to 7300. That is an exchange stiffness A of 12 pJ/m. The stiffness is for the crystal's own net moment, which is 0.20 times the sum of the model's spins. With the two so far apart, neither stiffness is given as a value. The higher magnons would be broadened by the electrons' spin flips.", "The response is on a k-mesh of 1,125 points, with a smearing of 0.1 eV.", "A metal's distant couplings converge slowly. In our test on 142 metals of up to 16 atoms, by the force theorem, a k-mesh 1.5 times as fine, with the couplings faded out by 36 Å, changed the mean-field temperature by a median 1%. It changed those stiffnesses and magnon speeds that we would give as values by a median 3%, and one in ten by over 14%, and it reversed the order's stability against small turns in 9 of the metals."]}, "run_times": {"this_property": ["r²SCAN single point (8 atoms, 147 k-points, spin-polarised, light settings): 8 s on 4 vCPUs (AMD EPYC).", "r²SCAN single point with exchange couplings (8 atoms, 1,125 k-points, spin-polarised): 3.5 min on 8 vCPUs (Intel Xeon).", "UppASD, classical Heisenberg Monte Carlo temperature scan with the model's ground state and spin waves (1 spin and 253 couplings per cell, supercells of some thousands of spins): 4.0 min on 2 vCPUs (Intel Xeon).", "Together these used 36 vCPU-minutes."]}}